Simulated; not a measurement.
{"material": "amorphous Mo₅₂Zr₃₆Co₁₂", "nominal_atomic_percent": {"Co": 12.0, "Mo": 52.0, "Zr": 36.0}, "how_its_cells_were_made": "The learned potential PET-OMat-S 1.0 cooled 6 melts of about 100 atoms (starting temperature 2000 to 2300 K) at 16 to 18 K/ps, with its pressure corrected to DFT's, to 45% of their starting temperature, and then to 300 K in a few ps. VASP, in r²SCAN at one k-point, with collinear spin from a ferromagnetic start, then relaxed each glass's atoms and volume at 0 K. So fast a quench leaves more disorder than a real glass has, and the composition may really crystallise or unmix.", "cell": "Number 2 of 6. One cell's values scatter about the glass's.", "atoms_in_the_cell": {"Co": 12, "Mo": 52, "Zr": 36}, "structure": {"method": "A learned potential's quench, relaxed in r²SCAN by VASP.", "cubic_cell_side_angstrom": 12.125, "positions_angstrom": {"Co": [[6.24, 8.9, 7.94], [4.91, 4.31, 0.9], [1.56, 6.78, 3.68], [6.27, 2.55, 1.3], [11.55, 7.42, 10.79], [4.52, 1.19, 9.63], [9.58, 5.85, 2.63], [8.2, 9.58, 9.04], [6.07, 10.11, 5.86], [0.95, 9.6, 4.6], [6.44, 7.94, 0.59], [6.14, 8.92, 10.34]], "Mo": [[0.5, 9.22, 2.2], [0.16, 11.71, 3.13], [8.43, 4.35, 7.4], [0.17, 11.51, 6.16], [1.01, 9.4, 11.84], [0.04, 2.03, 5.89], [8.31, 0.88, 1.49], [5.49, 9.61, 1.85], [7.84, 11.74, 6.31], [5.98, 8.16, 3.74], [2.06, 7.63, 6.33], [10.69, 8.17, 0.94], [3.15, 5.18, 9.49], [3.28, 5.51, 6.97], [6.71, 1.1, 11.08], [9.25, 2.56, 9.39], [6.83, 1.12, 3.7], [2.15, 7.34, 10.91], [7.6, 10.85, 3.54], [11.12, 3.82, 7.87], [11.24, 2.85, 10.84], [0.5, 5.01, 10.43], [4.04, 1.47, 3.16], [7.71, 6.98, 8.37], [0.8, 3.29, 0.58], [5.02, 11.28, 11.48], [4.05, 3.05, 8.05], [7.68, 4.69, 10.24], [5.78, 5.25, 8.32], [10.08, 4.02, 5.26], [10.26, 8.13, 8.64], [8.31, 2.99, 11.96], [0.79, 6.5, 8.36], [11.76, 8.6, 6.42], [7.72, 2.64, 5.5], [5.58, 4.15, 6.18], [10.09, 5.55, 9.51], [1.42, 3.53, 7.87], [1.45, 1.61, 2.64], [10.73, 1.87, 1.35], [10.23, 10.61, 7.47], [3.91, 8.96, 11.86], [10.13, 6.31, 6.86], [4.93, 11.07, 4.02], [9.66, 1.48, 6.92], [5.8, 0.06, 1.52], [5.38, 3.51, 10.7], [2.39, 11.97, 4.66], [2.88, 4.77, 11.91], [9.69, 0.62, 11.29], [3.75, 5.86, 4.51], [8.56, 11.99, 9.11]], "Zr": [[0.81, 6.47, 1.18], [11.75, 3.96, 3.15], [2.76, 2.92, 5.27], [5.4, 6.49, 10.9], [5.71, 11.23, 8.65], [8.35, 8.27, 2.45], [3.67, 1.78, 0.41], [10.28, 10.26, 4.43], [2.85, 11.11, 1.7], [10.0, 1.1, 4.12], [6.8, 2.19, 8.29], [5.28, 7.47, 6.18], [2.16, 2.37, 10.22], [10.51, 10.12, 10.57], [2.62, 4.25, 2.53], [11.04, 7.18, 4.03], [8.38, 8.68, 6.03], [10.25, 5.0, 0.33], [4.05, 6.85, 1.65], [0.65, 5.22, 5.69], [7.72, 5.83, 4.77], [2.34, 0.67, 7.55], [8.63, 3.49, 2.76], [0.82, 9.52, 8.76], [2.75, 11.23, 10.26], [3.18, 8.84, 3.85], [5.56, 3.79, 3.53], [10.2, 10.88, 1.48], [7.1, 5.56, 1.22], [11.69, 0.72, 8.9], [8.57, 7.53, 11.14], [3.35, 10.17, 6.65], [5.08, 0.98, 6.0], [0.48, 0.13, 0.01], [7.63, 10.48, 11.85], [3.77, 8.1, 8.8]]}}, "density": {"method": "The volume that VASP's r²SCAN gave after the learned potential's quench.", "known_error": "Against 31 measured amorphous metals it was 3% high on average, and its root-mean-square error in a change was 9%.", "g_per_cm3": 8.37}}